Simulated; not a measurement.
{"formula": "Mg4P6N12S", "space_group": "I-43m", "property": "refractive index and optical absorption", "method": {"name": "r²SCAN by independent particles, moved to HSE06's gap, without excitons, local fields, phonons or spin–orbit coupling", "program": "dft", "known_error": "In our tests on 54 crystals with direct gaps over 1.2 eV, it missed the refractive index measured below the gap by 3% on average, while Abbe numbers were about a quarter too high, and absorption near the edge was often only half the measured."}, "notes": ["The onsets share the error of HSE06's gap. In our tests on 19 crystals other than halides to which it gave over 6 eV, HSE06 missed the measured gap, mostly an edge of absorption, by 0.65 eV on average, and was usually too narrow.", "The remaining notes are on the crystal's structure and ground state.", "The gap in r²SCAN is typically 20 to 30% too narrow, by our tests."], "values": {"refractive_index_at_long_wavelengths": 1.9, "electronic_permittivity": 3.6, "refractive_index_at_589_nm": 1.93, "abbe_number": 48, "onset_of_direct_absorption_at_1_per_μm_eV": 6.99, "onset_above_band_gap_eV": 0.64, "onset_of_direct_absorption_at_10_per_μm_eV": 7.19, "direct_absorption_at_589_nm_per_μm": 0, "efficiency_of_an_ideal_solar_cell_0.5_μm_thick_by_direct_absorption_percent": 0.0}, "structure": {"cell": {"a": 8.285}, "sites": [["Mg", "8c", 0.1712, 0.1712, 0.1712], ["P", "12d", 0.25, 0.5, 0], ["N", "24g", 0.1427, 0.1427, 0.4173], ["S", "2a", 0, 0, 0]], "relaxed_in": "r²SCAN", "starting_structure": "a measured one from the Crystallography Open Database"}, "ground_state": {"method": "r²SCAN", "program": "dft", "energy_above_hull_meV_per_atom": 0, "magnetic_order": "none"}, "notes_on_the_results": {"notes": ["Every transition is moved up by 0.82 eV, which makes the least direct gap 6.45 eV, as in HSE06. The band gap in HSE06 is 6.35 eV, and without phonons nothing is absorbed between the two.", "The transition across r²SCAN's least direct gap, at Γ, is weak: its Kane energy 2|p|²/m is 0.46 eV, as a mean over polarisations. That is summed over the 3 transitions within about 0.03 eV of the lowest. The first transition at that point whose mean Kane energy is 1 eV or more lies 0.58 eV higher.", "Direct absorption that is under 1 per μm, but can still matter in a thick piece, begins at the least direct gap of 6.45 eV.", "Up to 13 eV, the mean ε₂, smoothed, has peaks of 6.4 at 8.4 eV and 7.4 at 9.7 eV."]}, "run_times": {"this_property": ["HSE06 single point with band energies (23 atoms, 3×3×3 k-mesh, bands at 2 k-points): 28 s on 16 vCPUs (AMD EPYC).", "r²SCAN single point with independent-particle optics, 2 runs (23 atoms, 4×4×4 k-mesh): 11 s (1 k-point for the optics, 45 empty bands) and 97 s (68 empty bands) on 4 vCPUs (AMD EPYC).", "Together these used 15 vCPU-minutes."]}}